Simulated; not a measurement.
{"formula": "TiNi3", "space_group": "P6_3/mmc", "property": "the elastic constants, and the bulk, shear and Young's moduli", "method": {"name": "small strains, starting from the crystal as relaxed in rVV10", "program": "VASP 6.6.1", "run_in": "rVV10", "as_run": ["VASP strained the relaxed crystal, in rVV10."], "in_general": "The cell is strained slightly along each independent direction, its atoms are relaxed, and the elastic constants are read from the stresses, in the ground state's own method and magnetic order. The moduli are Hill's means for a dense polycrystal at 0 K. They say how a perfect crystal gives at first, and nothing of when it yields or breaks. Our DFT code, VASP or ABINIT gives the forces and stresses, and our own scripts fit the constants to them. Outside our DFT code they also relax the atoms, and they correct VASP's stress for its cutoff."}, "notes": ["VASP strained the relaxed crystal, in rVV10."], "structure": {"cell": {"a": 5.128, "c": 8.372}, "sites": [["Ti", "2a", 0, 0, 0], ["Ti", "2c", "1/3", "2/3", 0.25], ["Ni", "6g", 0.5, 0, 0], ["Ni", "6h", 0.8285, 0.657, 0.25]], "relaxed_in": "rVV10", "starting_structure": "a measured one from the Crystallography Open Database"}, "values": {"bulk_modulus_in_GPa": 193, "shear_modulus_in_GPa": 97, "Young's_modulus_in_GPa": 250}, "notes_on_the_results": {"notes": ["Elastic constants in GPa (atoms relaxed under strains of about 2%, x along a and y in the plane of a and b): C₁₁ = 336, C₁₂ = 134, C₁₃ = 110, C₃₃ = 360, C₄₄ = 83.0.", "A polycrystal, by Hill's mean: bulk modulus 193 GPa, shear modulus 97.4 GPa, Young's modulus 250 GPa, Poisson's ratio 0.28."]}, "run_times": {"this_calculation": ["The learned potential PET-OMat, finite-difference Hessian to precondition DFT's relaxation, 4 runs (16 atoms): 9 to 10 s each on 4 vCPUs (AMD EPYC), summing to 37 s.", "VASP, rVV10 relaxation in a fixed cell for the elastic constants, 4 runs (16 atoms, 847 k-points): from 13 min (3 steps) to 75 min (4 steps) on 32 vCPUs, summing to 2.9 h.", "Together these used 92 vCPU-hours."]}}